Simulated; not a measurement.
{"formula": "CsCa(N3)3·H2O", "space_group": "P-1", "property": "spin–orbit splittings at the band edges", "method": {"name": "r²SCAN with spin–orbit coupling", "program": "dft", "known_error": "In our tests on 11 semiconductors with no atom heavier than tellurium, r²SCAN's split-off energies were typically 5% under the measured ones (in Carrier and Wei, arXiv:cond-mat/0403409), while its gaps are usually too narrow, and its spin splittings have had only one test against measurement (Sakano et al., arXiv:1205.3005)."}, "notes": ["The bands, and so the gap, were made self-consistent with spin–orbit coupling, with no atom moved.", "The crystal has an inversion, which with time reversal keeps every level twofold, so no band's spins are split.", "Coordinates of k are in the reciprocal axes of the conventional cell.", "The remaining notes are on the crystal's structure and ground state.", "r²SCAN makes azides too stable beside N₂. So an azide can seem stable though the real one would release energy by giving off N₂.", "The gap in r²SCAN is typically 20 to 30% too narrow, by our tests."], "structure": {"cell": {"a": 6.835, "b": 7.569, "c": 8.793, "alpha": 71.24, "beta": 82.72, "gamma": 80.39}, "sites": [["Cs", "2i", 0.2424, 0.1806, 0.0956], ["Ca", "2i", 0.3097, 0.1871, 0.6], ["O", "2i", 0.1075, 0.4019, 0.7208], ["N", "2i", 0.0408, 0.8172, 0.4472], ["N", "2i", 0.1852, 0.8664, 0.4661], ["N", "2i", 0.2297, 0.6192, 0.893], ["N", "2i", 0.2559, 0.7743, 0.8705], ["N", "2i", 0.2799, 0.9313, 0.8504], ["N", "2i", 0.3077, 0.436, 0.3387], ["N", "2i", 0.3326, 0.9187, 0.4826], ["N", "2i", 0.3905, 0.5704, 0.2908], ["N", "2i", 0.4709, 0.7044, 0.2421], ["H", "2i", 0.026, 0.5419, 0.3113], ["H", "2i", 0.1565, 0.4909, 0.7612]], "relaxed_in": "r²SCAN", "starting_structure": "a measured one from the Crystallography Open Database"}, "values": {"r²SCAN_gap_without_the_coupling_eV": 4.5, "r²SCAN_gap_with_the_coupling_eV": 4.5, "valence_top_at": "zone-boundary point k = (0.5, 0.5, 0)", "conduction_bottom_at": "near k = (0.5, 0.44, 0.23)", "valence_spin_splitting_meV": 0, "valence_spin_splitting_coefficient_α_eV_Å": 0, "conduction_spin_splitting_meV": 0, "conduction_spin_splitting_coefficient_α_eV_Å": 0}, "ground_state": {"method": "r²SCAN", "program": "dft", "energy_above_hull_meV_per_atom": 206, "magnetic_order": "none"}, "notes_on_the_results": {"notes": ["Without the coupling, neither edge is a threefold level that lies clear of the other bands, so no split-off energy is given."]}, "run_times": {"this_property": ["r²SCAN+SOC single point with band energies (28 atoms, 24 k-points, with a search for the band edges over many further k-points): 27 s on 16 vCPUs (AMD EPYC)."]}}